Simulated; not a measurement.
{"formula": "TiTa4Nb3", "space_group": "Pmmm", "property": "Bader charges", "method": {"name": "r²SCAN, with Bader's analysis of the density", "program": "our DFT code", "known_error": "In our tests on over 100 crystals, our DFT code's and VASP's mean charges of an element differed by 0.01 e in the median, and by about 0.3 e at most, in perchlorates, where our DFT code's match a calculation with all the electrons."}, "notes": ["Sites are numbered by element in the order of the structure's list, and are given only where an element's atoms differ by 0.05 e or more.", "A Bader charge is not an oxidation state: in a salt it's usually smaller, and in an alloy it also counts how the atoms share the space.", "Our own script averages the atoms' charges, and gives any maximum of the density on a bond between two like atoms of a non-metal or metalloid to those atoms.", "Electrons between the atoms, as in an electride, count as an atom's unless the density has a maximum there.", "The values leave out spin–orbit coupling."], "caution": "The crystal's structure or ground state is in some doubt; see the notes after the results.", "structure": {"cell": {"a": 3.305, "b": 4.658, "c": 9.301}, "sites": [["Ti", "1a", 0, 0, 0], ["Ta", "1f", 0.5, 0.5, 0], ["Ta", "1h", 0.5, 0.5, 0.5], ["Ta", "2s", 0.5, 0, 0.2526], ["Nb", "1c", 0, 0, 0.5], ["Nb", "2r", 0, 0.5, 0.2452]], "relaxed_in": "r²SCAN", "starting_structure": "a calculated one from the Alexandria database"}, "values": {"mean_charges_e": {"Ti": 0.99, "Ta": -0.26, "Nb": 0.02}, "charges_of_unlike_sites_e": {"Ta1": -0.49, "Ta2": -0.06, "Ta3": -0.25, "Nb1": 0.06, "Nb2": 0.0}, "mean_basin_volumes_Å3": {"Ti": 11.6, "Ta": 19.8, "Nb": 17.4}}, "ground_state": {"method": "r²SCAN", "program": "our DFT code", "energy_above_hull_meV_per_atom": 31, "magnetic_order": "antiferromagnetic", "kind_of_order_is_decided_in_this_method": false}, "notes_on_the_results": {"notes": ["The remaining notes are on the crystal's structure and ground state.", "The magnetic order is undecided, since the lowest states are too close to rank with confidence. Only some starts reach its moments, and DFT often gives such a metal moments that the real one lacks, so this one's may not be real."]}, "run_times": {"this_property": ["Our DFT code, r²SCAN single point with Bader charges (16 atoms, 320 k-points, spin-polarised): 61 s on 16 vCPUs (AMD EPYC)."]}}